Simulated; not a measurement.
{"formula": "Pb4ScTa3O13", "space_group": "R3m", "property": "relaxed structure and formation energy", "method": {"name": "r²SCAN", "program": "dft", "known_error": "On oxides and halides in our tests, it missed measured formation enthalpies by 0.07 eV per atom and volumes by 1% on average. Its competing phases and elements may have used any of our builds. Put on one zero, their energies agreed within 0.13 meV per atom in nine of ten, but about one magnetic run in fifty ended in another state."}, "notes": ["A learned potential took the relaxation's first steps, and DFT finished it. No distortion of lower symmetry was looked for, except any that an order of spins or orbitals brings, so the crystal may be unstable against one.", "The values with spin–orbit coupling rest on a further run, with no atom moved. All the others leave it out. In our tests on four compounds of Pb, formation energies lay 0.12 eV per atom below measured enthalpies on average without the coupling, and 0.03 below with it.", "The hull is built from a list of measured and predicted phases of these elements, in the same method. Most of those were relaxed by a learned potential and then loosely by DFT, which in a few left the potential's cell as it was.", "In our tests the cohesive energies of 22 transition metals missed by 0.4 eV per atom on average, and a compound carries its elements' errors in proportion.", "Without spin–orbit coupling, which lowers free atoms of Tl, Pb, Bi and Po, the cohesive energy is too high.", "A label such as Pb1 counts that element's sites, in the structure's order.", "The formation energy is relative to fcc Pb, hcp Sc (ferromagnetic in r²SCAN, unlike the real metal; the moments lower that metal by about 40 meV per Sc atom), bcc Ta and O₂ molecules.", "Our list of phases has no other structure of this formula, so none was compared.", "The gap in r²SCAN is typically 20 to 30% too narrow, by our tests.", "With spin–orbit coupling a gap in r²SCAN is usually too narrow, so it needn't be nearer the real one than the gap without."], "values": {"formation_energy_eV_per_atom": -2.572, "energy_above_hull_meV_per_atom": 0, "cohesive_energy_eV_per_atom": 6.2, "band_gap_eV": 2.1, "gap_is_direct": false, "least_direct_gap_eV": 2.48, "density_g_per_cm3": 8.98, "volume_Å3_per_atom": 14.3, "magnetic_order": "none", "formation_energy_with_spin_orbit_eV_per_atom": -2.512, "band_gap_with_spin_orbit_eV": 1.98, "least_direct_gap_with_spin_orbit_eV": 2.35, "dimensions_of_bonding": 3, "is_polar": true, "nearest_neighbours_Å": {"Ta–O": 1.89, "Sc–O": 2.1, "Pb–O": 2.25}, "neighbours": {"Pb1": "7 O (1 at 2.25, 3 at 2.68 and 3 at 2.70 Å)", "Pb2": "7 O at 2.32 to 3.01 Å", "Sc": "6 O (3 at 2.10 and 3 at 2.14 Å) [ScO₆ octahedron, angles 86 to 97°]", "Ta": "6 O at 1.89 to 2.05 Å [TaO₆ octahedron, angles 84 to 93°]", "O1": "4 Pb (1 at 2.25 and 3 at 2.32 Å)", "O2": "2 Ta at 2.01 Å (138° apart) and 2 Pb at 2.57 and 2.70 Å", "O3 and O4": "1 Ta at 1.89 to 2.05 Å, 1 Sc at 2.10 to 2.14 Å (Ta–O–Sc 129 to 139°) and 2 Pb at 2.50 to 2.80 Å", "O5": "2 Ta at 1.98 Å (143° apart) and 2 Pb at 2.68 and 3.01 Å"}, "shortest_distances_of_other_pairs_Å": {"Pb–Ta": 3.64, "Pb–Pb": 3.7, "Sc–Ta": 3.74, "Ta–Ta": 3.75, "Pb–Sc": 3.76}, "lowest_mixture_of_other_formulas": [{"formula": "Pb14Ta10O39", "space_group": "Amm2", "share_of_atoms": 0.808, "formation_energy_eV_per_atom": -2.374, "structure_is_by_analogy": true}, {"formula": "Sc2O3", "space_group": "Ia-3", "share_of_atoms": 0.119, "formation_energy_eV_per_atom": -3.857, "structure_is_from": "the Materials Project"}, {"formula": "Pb3Ta4O13", "space_group": "Pmma", "share_of_atoms": 0.073, "formation_energy_eV_per_atom": -2.647, "structure_is_by_analogy": true}], "energy_above_that_mixture_meV_per_atom": -1}, "structure": {"cell": {"a": 7.507, "c": 18.459}, "sites": [["Pb", "3a", 0, 0, 0], ["Pb", "9b", 0.1644, 0.8356, 0.8288], ["Sc", "3a", 0, 0, 0.5042], ["Ta", "9b", 0.1669, 0.8331, 0.3364], ["O", "3a", 0, 0, 0.8779], ["O", "9b", 0.1286, 0.8714, 0.6921], ["O", "9b", 0.1424, 0.8576, 0.446], ["O", "9b", 0.2017, 0.7983, 0.2368], ["O", "9b", 0.2056, 0.7944, 0.9893]], "relaxed_in": "r²SCAN", "before_relaxation": {"source": "a guess, made by putting other elements into another crystal's structure, and relaxing or resizing it with learned potentials", "space_group": "R3m", "cell": {"a": 7.498, "c": 18.498}, "sites": [["Pb", "3a", 0, 0, 0], ["Pb", "9b", 0.1648, 0.8352, 0.8288], ["Sc", "3a", 0, 0, 0.5056], ["Ta", "9b", 0.1668, 0.8332, 0.3374], ["O", "3a", 0, 0, 0.8777], ["O", "9b", 0.1287, 0.8713, 0.6939], ["O", "9b", 0.1419, 0.8581, 0.4471], ["O", "9b", 0.2019, 0.7981, 0.2382], ["O", "9b", 0.2055, 0.7945, 0.9901]]}}, "notes_on_the_results": {"notes": ["Through its 7 O, Pb1 shares edges with 3 Pb and 6 Ta, and corners with 3 Pb. Through its 7 O, Pb2 shares edges with 3 Pb, 2 Sc and 4 Ta, and corners with 3 Pb. Through its 6 O, Sc shares edges with 6 Pb, and corners with 6 Ta. Through its 6 O, Ta shares edges with 6 Pb, and corners with 2 Sc and 4 Ta (Ta–O–Ta 138 to 143°).", "The relaxed crystal is itself among the listed phases, one built by analogy with a form of Pb₄ScSb₃O₁₃.", "No moments survive from a start with parallel spins.", "The band gap is indirect, from the zone-boundary point k = (0.5, 0, 0.5) to Γ. The least direct gap lies at Γ. Here k is in the reciprocal axes of the conventional cell."]}, "run_times": {"relaxation_and_ground_state": ["The learned potential PET-MAD, first guess at the structure, which DFT may not use (21 atoms): 17 s on 4 vCPUs (Intel Xeon).", "r²SCAN single point, 3 runs (21 atoms): from 11 s (3×3×3 k-mesh, spin-polarised) to 15 s (3×3×3 k-mesh) on 4 vCPUs, summing to 41 s.", "r²SCAN relaxation (21 atoms, 3×3×3 k-mesh, 7 steps): 48 s on 4 vCPUs (Intel Xeon).", "r²SCAN single point with band energies (21 atoms, 3×3×3 k-mesh, bands at 33 k-points): 12 s on 16 vCPUs (Intel Xeon).", "r²SCAN single point with band energies (21 atoms, 3×3×3 k-mesh, bands at 16 k-points): 29 s on 4 vCPUs (Intel Xeon).", "r²SCAN+SOC single point with band energies, 2 runs (21 atoms, 3×3×3 k-mesh): 15 s (bands at 7 k-points) and 20 s (with a search for the band edges over many further k-points) on 16 vCPUs (Intel Xeon).", "Together these used 22 vCPU-minutes."]}}